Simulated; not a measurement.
{"formula": "GeAsS", "space_group": "Pnna", "property": "point defect", "of": {"defect": "S vacancy"}, "method": {"name": "r²SCAN+rVV10 supercell at one k-point, searched from several starting structures in PBEsol, corrected for its size, and set against HSE06's band edges", "program": "VASP 6.6.1, with our DFT code for the band edges and the permittivity, and pydefect 0.10.1 for the correction", "known_error": "Seven anion vacancies' levels were 0.6 eV from measured ones on average; formation energies were 0.5 eV off for Schottky and Frenkel pairs, nearly all in halides, and a like calculation of neutral oxygen vacancies was 0.8 eV off."}, "notes": ["Charges from +2 to −2 were calculated, in a supercell of 48 atoms whose images lie 10.0 Å apart. There, at one mean-value k-point, away from Γ, VASP relaxed 15 defect structures with PBEsol, and then, with r²SCAN+rVV10, the best at each charge that the defect held. A relaxation stops, often at its first step in the second functional, once it is predicted to gain under 4 meV more in the first or 8 meV in the second, and that gain is counted. One that runs out of steps may have up to 50 meV left. The size correction (after Kumagai and Oba) uses a static permittivity of 6.8 to 12.2 by axis.", "The remaining notes are on the crystal's structure and ground state.", "The gap in r²SCAN+rVV10 is typically 20 to 30% too narrow, by our tests."], "caution": "Some of these results are doubtful; see the notes after them.", "structure": {"cell": {"a": 4.981, "b": 10.004, "c": 11.635}, "sites": [["Ge", "4c", 0.25, 0, 0.2373], ["Ge", "4d", 0.6909, 0.25, 0.25], ["As", "8e", 0.0814, 0.5897, 0.8751], ["S", "8e", 0.0743, 0.651, 0.3811]], "relaxed_in": "r²SCAN+rVV10", "starting_structure": "a guess, made by putting other elements into another crystal's structure, and relaxing or resizing it with learned potentials"}, "values": {"host_band_gap_eV": 2.59, "stable_charges": [2, 0, -1, -2], "further_charges_may_be_stable": true, "transition_levels": [{"charges": "+2/0", "above_valence_band_eV": 0.15, "below_conduction_band_eV": 2.44}, {"charges": "0/-1", "above_valence_band_eV": 1.81, "below_conduction_band_eV": 0.78}, {"charges": "-1/-2", "above_valence_band_eV": 2.27, "below_conduction_band_eV": 0.32}], "formation_energy_with_fermi_level_at_valence_band_top_eV": {"+2": 1.0, "+1": 1.22, "0": 1.3, "-1": 3.11, "-2": 5.38}, "formation_energy_with_fermi_level_in_mid_gap_eV": 1.3, "growth_for_these_energies": {"favours_the_defect": "most", "chemical_potentials_from_elements_at_0_K_eV": {"S": -0.65}, "in_equilibrium_with": ["solid GeAs from the Materials Project"]}, "opposite_growth": {"chemical_potentials_from_elements_at_0_K_eV": {"S": -0.44}, "in_equilibrium_with": ["elemental As", "solid GeS₂ from the Materials Project"], "adds_to_formation_energy_eV": 0.21}, "unpaired_electrons": {"+2": 0, "0": 0, "-1": 1, "-2": 0}, "capture_of_a_carrier": {"charge_before": -1, "captures": "hole", "zero_phonon_line_eV": 1.81, "relaxation_energy_eV": 0.22, "mean_phonon_energy_meV": 21, "huang_rhys_factor": 10.4, "classical_barrier_to_nonradiative_capture_eV": 2.81, "emission_peak_if_radiative_eV": 1.59, "emission_width_at_300_K_eV": 0.26}}, "ground_state": {"method": "r²SCAN+rVV10", "program": "our DFT code", "energy_above_hull_meV_per_atom": 0, "magnetic_order": "none"}, "notes_on_the_results": {"notes": ["Aligned by the mean electrostatic potential, HSE06's valence-band top lies 0.24 eV below r²SCAN+rVV10's, and its conduction-band bottom 0.24 eV above r²SCAN+rVV10's, whose gap is 2.11 eV with the supercell's settings. Unless it is said below, a deep level stays put while those edges move, so its depth changes by that edge's shift.", "The level (+2/0) takes more than one electron at once, but there the charge +1 lies 0.07 eV higher, so near that a negative U isn't shown.", "At a charge of 0, its 2 nearest Ge (at first 2.24 Å away) move about 0.25 Å inwards. At a charge of −1, with one unpaired electron and 56% of the atoms' spin on two Ge and one As, its 2 nearest Ge (at first 2.24 Å away) move by 0.2 to 0.5 Å inwards. At a charge of +2, its 2 nearest Ge (at first 2.24 Å away) move by 0.2 to 0.8 Å outwards. At a charge of −2, its 2 nearest Ge (at first 2.24 Å away) move by 0.1 to 0.9 Å inwards.", "At a charge of −1 the defect can capture a hole from the valence-band top, which frees 1.81 eV. The atoms then move, by 4.0 amu^½ Å in mass-weighted distance, and give 0.22 eV to phonons, so the emission peaks at 1.59 eV. Of that relaxation, 0.05 eV is the correction for the cell's size, mostly for the ions' polarisation beyond it. The motion and its forces are only those within the cell. By the forces that set off that motion, the phonons' mean energy is 21 meV, and so the Huang–Rhys factor is 10. That makes the band 0.16 eV wide at half its height in the cold, and 0.26 eV at 300 K. The two states' parabolas cross 2.8 eV up, which is the classical barrier to capture without light. Any error in HSE06's gap passes into these energies. Stiff modes rule the phonons' mean energy, so the Huang–Rhys factor is a lower bound. In our tests in GaN, this method's emission peaks were 0.15 to 0.9 eV too low.", "At a charge of +2 at least one starting structure didn't settle, or rearranged the whole cell, and is left out. That near the valence-band top, and at so high a charge, (+2/0) may not lie in the gap at all, given the error of the correction for the cell's size.", "The level (+2/0) lies inside r²SCAN's own valence band, and would leave the gap if it moved with that edge to HSE06's. HSE06 often makes so wide a gap too narrow, by a few tenths of an eV or, in the widest, by over 2 eV, so levels may lie further from one edge or both than is given, and one just inside the true gap may be missed. The edges' error also passes into the formation energies of charged states, and of those with a shallow or localised carrier."]}, "run_times": {"this_property": ["Our DFT code, r²SCAN single point (24 atoms, 16 k-points): 14 s on 4 vCPUs (AMD EPYC).", "Our DFT code, r²SCAN single point (24 atoms, 72 k-points): 11 s on 16 vCPUs (AMD EPYC).", "Our DFT code, r²SCAN single point with band energies, 3 runs (24 atoms, 16 k-points): from 9 s (bands at 20 k-points) to 19 s (bands at 53 k-points) on 16 vCPUs (AMD EPYC), summing to 42 s.", "Our DFT code, r²SCAN single point with band energies, 2 runs (24 atoms): 21 s (16 k-points, bands at 10 k-points) and 26 s (32 k-points, bands at 4 k-points) on 4 vCPUs (AMD EPYC).", "Our DFT code, HSE06 single point with band energies (24 atoms, 20 k-points, bands at 5 k-points): 3.6 min on 32 vCPUs (AMD EPYC).", "Our DFT code, r²SCAN DFPT Γ-point phonons, permittivity and Born charges with their ground state (24 atoms, 36 k-points, further k-points of its own for the field's response): 3.0 min on 16 vCPUs (AMD EPYC).", "pydefect, finite-size charge corrections, 17 runs: 2 to 3 s each on 4 vCPUs (AMD EPYC), summing to 39 s.", "Its runs, timed or not, include those on the perfect crystal, and any on an element, but not those behind its hull of competing phases."]}}